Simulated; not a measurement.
{"series": "Decomposition of Al(N(CH3)2)(L)2 in the gas", "what_changes": "the ligand L", "about": "These values are gathered from the members' own records, and the series may have further members that aren't given here. A pair of members is compared in the methods that have both. The methods disagree on it if two put it in opposite orders, each by more than any stated margin, and it's otherwise too close to tell if one is within that margin. Signs are counted likewise. A percentage is null where the mean size is within the margin. Agreement between methods doesn't show that they're right.", "quantities": [{"quantity": "log10 of the forward rate per second of the first step of decomposition, or of a ceiling on it, at 300 °C", "methods_and_checks": ["Single points in Gaussian bases in the DFT code, on PBE0-D3(BJ) structures, for the single steps that a search with the learned potential OrbMol-v2 found likeliest. Saddles have transition-state theory's rates, and bonds that break without one a ceiling, from rejoining at every collision. The rates are for 10 Pa of the vapour in 100 Pa of N2, and are forward ones alone, so less is lost where the products rejoin. Surfaces, chains and routes of several steps aren't counted, and can be far faster. Against 5 measured rates of silanes' and aluminium alkyls' eliminations at high pressure, the rates were off by a mean factor of 18.1 in ωB97M-V, 19.8 in PBE0-D3(BJ) and 86.0 in r²SCAN-D4. As free-energy barriers, in ωB97M-V, 8 differences between them of over 0.2 eV (0.68 on average) were 29% off, and 100% had the right sign. So ωB97M-V missed our pass mark (tenfold, with differences under 50% off and 85% right in sign). No transition metal's rate was checked, nor the slowing at low pressure."], "members": [{"member": "Al(CH3CH(CH2)CH3)2(N(CH3)2)", "note": "In ωB97M-V at 300 °C the fastest is Al(CH3CH(CH2)CH3)2(N(CH3)2) → AlH(CH3CH(CH2)CH3)(N(CH3)2) + CH3C(CH2)CH3, which has the rate of its saddle. It's for single molecules, with no oligomer counted.", "ωB97M-V": 0.7, "PBE0-D3(BJ)": 1.4, "r²SCAN-D4": 2.4, "ωB97M(2)": 0.2, "CCSD(T)": 0.1}, {"member": "Al(N(CH3)2)(C2H5)2", "note": "In ωB97M-V at 300 °C the fastest is Al(N(CH3)2)(C2H5)2 → AlH(N(CH3)2)(C2H5) + C2H4, which has the rate of its saddle. It's for single molecules, with no oligomer counted.", "ωB97M-V": -1.7, "PBE0-D3(BJ)": -1.1, "r²SCAN-D4": -0.1, "ωB97M(2)": -2.1, "CCSD(T)": -1.9}, {"member": "Al(N(CH3)2)(CH3)2", "note": "In ωB97M-V at 300 °C the fastest is Al(N(CH3)2)(CH3)2 → AlH(CH3)2 + CH3NCH2, which has the rate of its saddle. It's for single molecules, with no oligomer counted.", "ωB97M-V": -1.9, "PBE0-D3(BJ)": -1.4, "r²SCAN-D4": -0.3, "ωB97M(2)": -2.2, "CCSD(T)": -2.0}, {"member": "Al(N(CH3)2)Br2", "note": "In ωB97M-V at 300 °C the fastest is Al(N(CH3)2)Br2 → AlHBr2 + CH3NCH2, which has the rate of its saddle. It's for single molecules, with no oligomer counted.", "ωB97M-V": -1.8, "PBE0-D3(BJ)": -1.2, "r²SCAN-D4": -0.4, "ωB97M(2)": -2.1, "CCSD(T)": -2.0}, {"member": "Al(N(CH3)2)Cl2", "note": "In ωB97M-V at 300 °C the fastest is Al(N(CH3)2)Cl2 → AlHCl2 + CH3NCH2, which has the rate of its saddle. It's for single molecules, with no oligomer counted.", "ωB97M-V": -1.8, "PBE0-D3(BJ)": -1.2, "r²SCAN-D4": -0.3, "ωB97M(2)": -2.1, "CCSD(T)": -2.0}, {"member": "Al(N(CH3)2)F2", "note": "In ωB97M-V at 300 °C the fastest is Al(N(CH3)2)F2 → AlHF2 + CH3NCH2, which has the rate of its saddle. It's for single molecules, with no oligomer counted.", "ωB97M-V": -1.8, "PBE0-D3(BJ)": -1.2, "r²SCAN-D4": -0.2, "ωB97M(2)": -2.2, "CCSD(T)": -2.1}, {"member": "Al(N(CH3)2)I2", "note": "In ωB97M-V at 300 °C the fastest is Al(N(CH3)2)I2 → AlHI2 + CH3NCH2, which has the rate of its saddle. It's for single molecules, with no oligomer counted.", "ωB97M-V": -1.7, "PBE0-D3(BJ)": -1.2, "r²SCAN-D4": -0.4, "ωB97M(2)": -2.1, "CCSD(T)": -1.9}, {"member": "AlH2(N(CH3)2)", "note": "In ωB97M-V at 300 °C the fastest is AlH2(N(CH3)2) → AlH3 + CH3NCH2, which has the rate of its saddle. It's for single molecules, with no oligomer counted.", "ωB97M-V": -1.3, "PBE0-D3(BJ)": -1.0, "r²SCAN-D4": -0.7, "ωB97M(2)": -1.7, "CCSD(T)": -1.6}], "agreement": {"margin": 0.5, "all methods": {"on_each_member's_sign": {"agree": 1, "disagree": 0, "too_close_to_tell": 7}, "on_each_pair's_order": {"agree": 7, "disagree": 0, "too_close_to_tell": 21}}, "PBE0-D3(BJ) against ωB97M-V": {"on_each_member's_sign": {"agree": 8, "disagree": 0}, "on_each_pair's_order": {"agree": 7, "disagree": 0, "too_close_to_tell": 21}, "mean_difference": 0.55, "mean_absolute_difference_as_percent_of_the_mean_size": 34.6, "mean_absolute_difference_in_changes_between_members_as_percent_of_their_mean_size": 17.1}, "r²SCAN-D4 against ωB97M-V": {"on_each_member's_sign": {"agree": 2, "disagree": 0, "too_close_to_tell": 6}, "on_each_pair's_order": {"agree": 7, "disagree": 0, "too_close_to_tell": 21}, "mean_difference": 1.41, "mean_absolute_difference_as_percent_of_the_mean_size": 89.0, "mean_absolute_difference_in_changes_between_members_as_percent_of_their_mean_size": 46.9}, "ωB97M(2) against ωB97M-V": {"on_each_member's_sign": {"agree": 7, "disagree": 0, "too_close_to_tell": 1}, "on_each_pair's_order": {"agree": 7, "disagree": 0, "too_close_to_tell": 21}, "mean_difference": -0.375, "mean_absolute_difference_as_percent_of_the_mean_size": 23.6, "mean_absolute_difference_in_changes_between_members_as_percent_of_their_mean_size": 10.4}, "CCSD(T) against ωB97M-V": {"on_each_member's_sign": {"agree": 7, "disagree": 0, "too_close_to_tell": 1}, "on_each_pair's_order": {"agree": 7, "disagree": 0, "too_close_to_tell": 21}, "mean_difference": -0.263, "mean_absolute_difference_as_percent_of_the_mean_size": 16.5, "mean_absolute_difference_in_changes_between_members_as_percent_of_their_mean_size": 20.4}}}]}